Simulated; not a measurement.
{"material": "amorphous SiO₂/largely crystalline HfO₂ with an oxide layer of 50% Al and 50% Bi", "family": "dipole layers between amorphous silica and largely crystalline hafnia", "design": {"dopant": "Bi", "codopant": "Al", "share": 50}, "added_cations_1e14_per_cm2": {"Al": 3.63, "Bi": 3.63}, "method": "Learned potentials made this structure. NEP89 quenched the two films, and PET-MAD relaxed them, and then, with every mass set to 25 u, melted the middle of the stack at 5000 K, held it at 3200 K for 4.5 ps, cooled it to 1400 K in 9 ps and then to 100 K, and relaxed it. r²SCAN at 500 eV (PAW, Γ point, dipole correction) then relaxed it for up to 12 steps, towards 0.12 eV/Å. Atoms tagged 0 stayed where the potentials put them, and those tagged 2 moved as one body. The undoped stacks' and crystalline oxides' values were calculated beforehand in the DFT code, with the same PAW files. A threshold shift is the vacuum step of a blank, which is the same stack with a layer of HfO₂, less this stack's.", "check_against_measurements": "This method missed its check: for six elements, differences between mean shifts were 0.32 V off, where 0.25 was allowed and predicting no change gives 0.44. That supports a large change's direction, and not its size. The other quantities are unchecked. Measured with Al alone, in other stacks: +40 mV for each 10¹⁴/cm² (Suarez-Segovia et al., IEEE Electron Device Letters), and +0.12 V for 0.56 nm of its oxide (Zheng et al., IEEE Transactions on Electron Devices, 2022). No measured shift was compared for Bi.", "limits": "There is no silicon channel, gate metal or fixed charge, and the layer was put at the interface by hand. The potentials have no explicit long-range electrostatics. PET-MAD's energies favour large dipoles more than r²SCAN's do, so it probably exaggerates differences between layers. The slab's free faces can set its gap. The melt's height is fixed by an assumed volume for each oxide, which the added thickness mostly repeats.", "note": "This is one small glass. Its step scatters from glass to glass by 0.6 to 1.2 V, depending on the layer, so only the mean of many is a prediction. A state's shares are as the DFT code divides it among the atoms, and another division would give other shares.", "zero_of_the_shifts": "The blank only adds HfO₂ to HfO₂, which should shift nothing, yet its vacuum step lies 0.26 ± 0.05 V from that of the stack with no layer, for an unknown cause. So the zero of these shifts is unsure by about that much, and those from the blank were mostly more negative than the measured ones.", "threshold_shift_of_all_cells_V": {"mean": -0.333, "standard_error": 0.073, "cells": 126, "mean_from_the_stack_with_no_layer": -0.07}, "r2SCAN": {"vacuum_step_hafnia_less_silica_eV": -1.865, "slab_gap_eV": 3.511, "highest_filled_state_shares": {"O": 0.83, "Si": 0.01, "Hf": 0.02, "Bi": 0.12, "Al": 0.01}, "lowest_empty_state_shares": {"O": 0.4, "Si": 0.01, "Hf": 0.11, "Bi": 0.49, "Al": 0.0}, "threshold_shift_V": 1.117, "largest_force_left_eV_per_angstrom": 0.117, "dopants": {"Al": {"effective_coordination_number": 4.46, "oxygen_bond_angstrom": 1.813, "share_of_its_oxygens_on_Si": 0.25, "share_of_its_oxygens_on_Hf": 0.69}, "Bi": {"effective_coordination_number": 3.27, "oxygen_bond_angstrom": 2.138, "share_of_its_oxygens_on_Si": 0.54, "share_of_its_oxygens_on_Hf": 0.46}}, "Si_O_Si_bridges": 43, "oxygens_on_one_Si": 11, "O_O_bonds": 0}, "structure_from_the_learned_potentials": {"cell_angstrom": [10.5, 10.5, 29.0], "elements": "O Si Si O Si Si O O O O O O O O Si Si O Si O O Si O Si O O O O O O O O O Si Si Si Si O Si O O O O O O O O O Si Si Si O O Si O Si Si Si O O Si O Si O O O O O O O O Si O O O O Hf O Hf Hf O O Hf O O Hf O O O O O O O O O Hf O O O O Hf Hf O Hf Hf Hf O O Hf O Hf O O Hf Hf Hf O Hf O Hf Hf O Hf O O O O O O O O O O O O Hf O O Hf O O Hf Hf O O O Bi O O Bi O Bi O O Al Al O O Al O O Al O O Bi", "tags": "00111101010010011110101010000111100000111001111110000100010111100000100121211221211121122222111212121221122221222221121211111112212111122221121211111111111111111111", "positions_angstrom": [[3.792, 8.636, 7.698], [7.759, 6.128, 5.965], [9.802, 0.965, 9.382], [7.022, 1.084, 16.488], [10.42, 8.722, 8.911], [1.663, 10.002, 10.862], [2.529, 9.743, 5.769], [4.034, 5.036, 9.858], [0.84, 8.974, 7.572], [9.643, 7.326, 9.031], [9.82, 1.981, 8.1], [0.315, 0.647, 6.08], [0.771, 8.747, 10.295], [5.934, 2.507, 5.674], [5.158, 8.145, 8.439], [8.533, 2.658, 13.099], [9.781, 7.612, 15.102], [3.183, 1.127, 9.156], [4.116, 1.202, 12.676], [5.305, 6.587, 8.057], [0.828, 1.283, 13.375], [7.894, 6.068, 7.576], [4.685, 5.117, 11.335], [7.062, 10.428, 5.629], [6.084, 0.465, 10.241], [6.581, 5.103, 5.517], [7.075, 1.338, 7.827], [5.059, 8.904, 5.391], [7.426, 7.683, 5.556], [4.991, 8.222, 10.026], [2.776, 8.642, 11.76], [8.671, 1.403, 10.439], [7.466, 4.137, 10.626], [0.003, 4.905, 6.104], [1.467, 10.311, 6.854], [2.9, 5.617, 5.898], [6.392, 8.9, 7.696], [5.436, 4.038, 5.982], [4.07, 3.862, 12.199], [4.338, 6.554, 11.979], [6.303, 5.111, 11.226], [0.161, 3.307, 5.95], [8.515, 2.015, 5.778], [6.588, 3.015, 9.815], [1.332, 0.042, 12.407], [0.721, 0.765, 10.128], [3.066, 2.282, 10.36], [0.202, 7.247, 16.409], [6.113, 1.61, 9.092], [7.073, 1.446, 6.208], [10.377, 5.223, 7.703], [4.625, 1.343, 8.406], [3.629, 8.592, 6.062], [8.571, 4.937, 9.741], [6.535, 8.962, 6.058], [9.963, 1.967, 6.48], [4.356, 5.309, 8.322], [1.916, 2.512, 12.94], [9.2, 5.596, 5.383], [3.304, 2.407, 11.988], [3.058, 10.295, 10.064], [4.311, 8.116, 11.502], [9.337, 9.94, 8.916], [1.372, 5.433, 5.43], [4.016, 4.548, 5.311], [2.956, 5.472, 7.523], [5.168, 4.098, 7.597], [2.117, 0.875, 7.927], [7.91, 5.603, 16.014], [3.246, 7.139, 5.49], [9.157, 5.873, 8.556], [8.319, 3.766, 11.964], [4.309, 7.462, 23.689], [4.183, 1.194, 19.374], [0.811, 10.277, 23.644], [6.193, 1.12, 19.588], [0.931, 6.331, 19.614], [0.811, 3.657, 22.154], [4.311, 8.908, 22.167], [8.085, 3.151, 14.622], [6.063, 5.072, 21.673], [2.423, 4.747, 19.496], [1.898, 6.209, 13.621], [9.917, 7.665, 17.798], [4.31, 3.656, 22.156], [8.293, 1.032, 19.229], [4.198, 9.022, 20.127], [6.063, 10.322, 21.683], [0.81, 5.022, 23.629], [7.808, 10.276, 23.644], [7.813, 5.023, 23.629], [2.561, 5.07, 21.673], [10.07, 10.415, 17.26], [7.267, 1.575, 12.94], [3.504, 2.195, 17.217], [7.808, 2.218, 23.685], [8.346, 8.286, 19.734], [7.808, 7.463, 23.688], [3.395, 6.585, 19.21], [6.06, 6.318, 23.259], [5.857, 9.95, 16.476], [4.308, 2.216, 23.687], [0.811, 8.91, 22.17], [9.461, 6.583, 19.497], [6.049, 4.477, 19.478], [2.561, 2.542, 21.872], [9.561, 7.796, 21.878], [7.81, 8.909, 22.168], [9.559, 10.322, 21.688], [4.923, 7.82, 18.693], [6.06, 7.795, 21.876], [2.56, 10.323, 21.685], [9.56, 6.317, 23.259], [9.559, 1.075, 23.268], [2.56, 6.318, 23.259], [0.754, 3.527, 19.97], [8.601, 9.642, 18.183], [0.81, 2.218, 23.684], [9.461, 2.902, 19.196], [6.06, 1.071, 23.266], [5.98, 2.762, 18.46], [9.401, 4.291, 16.115], [3.939, 0.131, 16.737], [6.258, 9.858, 18.551], [9.124, 4.86, 18.496], [4.749, 2.737, 15.674], [2.697, 8.844, 18.167], [9.559, 2.543, 21.874], [4.314, 10.274, 23.641], [0.459, 5.637, 16.478], [4.311, 5.022, 23.63], [6.191, 6.31, 18.803], [1.077, 9.037, 20.086], [9.882, 2.626, 17.24], [2.615, 10.444, 19.515], [9.561, 5.07, 21.672], [6.058, 2.543, 21.873], [7.809, 3.658, 22.155], [2.561, 7.796, 21.877], [3.057, 4.058, 17.835], [6.346, 1.976, 14.913], [2.56, 1.073, 23.267], [7.749, 3.567, 20.132], [0.81, 7.463, 23.688], [1.595, 8.002, 16.051], [1.463, 8.2, 13.639], [5.247, 9.029, 12.447], [10.48, 4.002, 14.51], [7.576, 10.464, 11.496], [4.727, 8.155, 16.712], [7.729, 7.32, 14.987], [4.247, 4.008, 20.138], [3.227, 9.252, 14.532], [4.355, 10.151, 13.466], [2.013, 7.715, 19.406], [1.746, 1.124, 18.192], [0.657, 0.715, 14.857], [0.609, 1.254, 16.644], [9.866, 1.8, 12.892], [7.544, 8.721, 16.578], [3.088, 9.014, 16.369], [1.933, 2.419, 16.098], [5.702, 0.05, 14.551], [1.995, 4.436, 14.749]]}, "structure_after_r2SCAN": {"cell_angstrom": [10.5, 10.5, 29.0], "elements": "O Si Si O Si Si O O O O O O O O Si Si O Si O O Si O Si O O O O O O O O O Si Si Si Si O Si O O O O O O O O O Si Si Si O O Si O Si Si Si O O Si O Si O O O O O O O O Si O O O O Hf O Hf Hf O O Hf O O Hf O O O O O O O O O Hf O O O O Hf Hf O Hf Hf Hf O O Hf O Hf O O Hf Hf Hf O Hf O Hf Hf O Hf O O O O O O O O O O O O Hf O O Hf O O Hf Hf O O O Bi O O Bi O Bi O O Al Al O O Al O O Al O O Bi", "tags": "00111101010010011110101010000111100000111001111110000100010111100000100121211221211121122222111212121221122221222221121211111112212111122221121211111111111111111111", "positions_angstrom": [[3.792, 8.636, 7.698], [7.759, 6.128, 5.965], [9.817, 0.965, 9.378], [7.301, 0.94, 16.42], [10.432, 8.716, 8.914], [1.701, 9.994, 10.828], [2.529, 9.743, 5.769], [4.035, 5.051, 9.86], [0.84, 8.974, 7.572], [9.644, 7.324, 9.041], [9.82, 1.981, 8.1], [0.315, 0.647, 6.08], [0.796, 8.738, 10.293], [5.934, 2.507, 5.674], [5.158, 8.145, 8.439], [8.658, 2.618, 13.0], [9.975, 7.47, 15.022], [3.19, 1.128, 9.142], [4.226, 1.182, 12.589], [5.305, 6.587, 8.057], [0.943, 1.304, 13.305], [7.894, 6.068, 7.576], [4.737, 5.126, 11.312], [7.062, 10.428, 5.629], [6.097, 0.463, 10.233], [6.581, 5.103, 5.517], [7.075, 1.338, 7.827], [5.059, 8.904, 5.391], [7.426, 7.683, 5.556], [5.064, 8.232, 10.022], [2.846, 8.601, 11.696], [8.68, 1.404, 10.425], [7.483, 4.122, 10.589], [0.003, 4.905, 6.104], [1.467, 10.311, 6.854], [2.9, 5.617, 5.898], [6.392, 8.9, 7.696], [5.436, 4.038, 5.982], [4.175, 3.85, 12.172], [4.429, 6.555, 11.982], [6.348, 5.137, 11.159], [0.161, 3.307, 5.95], [8.515, 2.015, 5.778], [6.578, 3.011, 9.804], [1.445, 0.038, 12.371], [0.737, 0.749, 10.117], [3.092, 2.286, 10.338], [0.418, 7.161, 16.331], [6.111, 1.604, 9.084], [7.073, 1.446, 6.208], [10.377, 5.223, 7.703], [4.625, 1.343, 8.406], [3.629, 8.592, 6.062], [8.601, 4.914, 9.725], [6.535, 8.962, 6.058], [9.963, 1.967, 6.48], [4.356, 5.309, 8.322], [2.053, 2.51, 12.919], [9.2, 5.596, 5.383], [3.406, 2.401, 11.948], [3.086, 10.285, 10.028], [4.389, 8.108, 11.49], [9.344, 9.932, 8.933], [1.372, 5.433, 5.43], [4.016, 4.548, 5.311], [2.956, 5.472, 7.523], [5.168, 4.098, 7.597], [2.117, 0.875, 7.927], [8.132, 5.502, 15.974], [3.246, 7.139, 5.49], [9.157, 5.873, 8.556], [8.325, 3.753, 11.929], [4.575, 7.349, 23.53], [4.432, 1.1, 19.263], [1.077, 10.163, 23.485], [6.444, 1.033, 19.462], [1.201, 6.242, 19.498], [1.077, 3.543, 21.995], [4.577, 8.795, 22.008], [8.321, 3.103, 14.552], [6.329, 4.958, 21.513], [2.687, 4.656, 19.345], [2.11, 6.171, 13.559], [10.12, 7.587, 17.704], [4.576, 3.542, 21.997], [8.528, 0.938, 19.124], [4.449, 8.89, 19.979], [6.329, 10.208, 21.523], [1.076, 4.908, 23.47], [8.074, 10.162, 23.484], [8.079, 4.91, 23.47], [2.827, 4.957, 21.514], [10.305, 10.33, 17.166], [7.421, 1.505, 12.913], [3.749, 2.096, 17.11], [8.074, 2.105, 23.526], [8.562, 8.216, 19.649], [8.074, 7.349, 23.528], [3.684, 6.466, 19.096], [6.326, 6.205, 23.1], [6.078, 9.85, 16.362], [4.574, 2.103, 23.528], [1.077, 8.796, 22.01], [9.728, 6.521, 19.41], [6.302, 4.38, 19.31], [2.827, 2.428, 21.713], [9.827, 7.682, 21.718], [8.076, 8.796, 22.009], [9.825, 10.208, 21.528], [5.189, 7.713, 18.533], [6.326, 7.682, 21.717], [2.826, 10.209, 21.526], [9.826, 6.203, 23.1], [9.825, 0.961, 23.109], [2.826, 6.204, 23.1], [1.029, 3.424, 19.835], [8.83, 9.566, 18.07], [1.076, 2.105, 23.524], [9.727, 2.819, 19.095], [6.326, 0.957, 23.107], [6.212, 2.669, 18.303], [9.646, 4.211, 16.036], [4.165, 0.014, 16.701], [6.487, 9.764, 18.43], [9.391, 4.785, 18.43], [4.999, 2.656, 15.604], [2.95, 8.69, 18.051], [9.825, 2.43, 21.714], [4.58, 10.161, 23.482], [0.714, 5.562, 16.435], [4.577, 4.908, 23.47], [6.454, 6.217, 18.648], [1.334, 8.922, 19.947], [10.136, 2.551, 17.15], [2.876, 10.332, 19.35], [9.827, 4.957, 21.512], [6.324, 2.429, 21.714], [8.075, 3.544, 21.995], [2.827, 7.683, 21.718], [3.272, 3.984, 17.668], [6.614, 1.912, 14.903], [2.826, 0.959, 23.108], [7.982, 3.452, 19.98], [1.076, 7.349, 23.529], [1.788, 7.938, 15.955], [1.601, 8.144, 13.572], [5.339, 9.023, 12.42], [10.742, 3.972, 14.46], [7.61, 10.407, 11.432], [4.96, 8.04, 16.549], [7.921, 7.195, 14.911], [4.505, 3.894, 19.975], [3.361, 9.248, 14.46], [4.485, 10.177, 13.429], [2.323, 7.6, 19.351], [1.962, 1.033, 18.091], [0.702, 0.718, 14.766], [0.826, 1.181, 16.537], [10.028, 1.852, 12.74], [7.753, 8.613, 16.474], [3.306, 8.904, 16.266], [2.206, 2.272, 15.963], [5.862, 0.04, 14.483], [2.245, 4.429, 14.727]]}, "run_times": ["melt and quench of 2 cells with the learned potential PET-MAD, 64 runs (164 atoms): 3,528 to 5,524 s each on 4 vCPUs (AMD EPYC).", "r²SCAN relaxation, 128 runs (164 atoms): 132 to 892 s each on 16 vCPUs (AMD EPYC, Intel Xeon).", "HSE06 single point, 4 runs (164 atoms): 434 to 742 s each on 16 vCPUs (AMD EPYC, Intel Xeon)."]}